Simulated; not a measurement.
{"formula": "CaGa4O7", "space_group": "C2/c", "property": "point defect", "of": {"defect": "Ga vacancy", "site_is_one_of": [["Ga", "8f", 0.121, 0.4365, 0.7447], ["Ga", "8f", 0.16, 0.0852, 0.8134]]}, "method": {"name": "r²SCAN supercell at one k-point, searched from several starting structures in PBEsol, corrected for its size, and set against HSE06's band edges", "program": "VASP 6.6.1, with our DFT code for the band edges and the permittivity, and pydefect 0.10.1 for the correction"}, "notes": ["Charges from +3 to −3 were calculated, in a supercell of 96 atoms whose images lie 10.7 Å apart. There, at one mean-value k-point, away from Γ, VASP relaxed 39 defect structures with PBEsol, and then, with r²SCAN, the best at each charge that the defect held. A relaxation stops, often at its first step in the second functional, once it is predicted to gain under 4 meV more in the first or 8 meV in the second, and that gain is counted. One that runs out of steps may have up to 50 meV left. The size correction (after Kumagai and Oba) uses a static permittivity of 7.0 to 15.1 by axis.", "Only the nearest neighbours are listed, so longer bonds may be left out.", "The remaining notes are on the crystal's structure and ground state.", "The gap in r²SCAN is typically 20 to 30% too narrow, by our tests."], "caution": "Some of these results are doubtful; see the notes after them.", "structure": {"cell": {"a": 13.113, "b": 9.119, "c": 5.617, "beta": 104.78}, "sites": [["Ca", "4e", 0, 0.2066, 0.25], ["Ga", "8f", 0.121, 0.4365, 0.7447], ["Ga", "8f", 0.16, 0.0852, 0.8134], ["O", "4e", 0, 0.464, 0.25], ["O", "8f", 0.1136, 0.25, 0.6355], ["O", "8f", 0.1141, 0.0659, 0.0935], ["O", "8f", 0.1929, 0.4384, 0.0801]], "relaxed_in": "r²SCAN", "starting_structure": "a measured one from the Crystallography Open Database"}, "values": {"stable_charges": null, "transition_levels": null, "formation_energy_with_fermi_level_at_valence_band_top_eV": null, "formation_energy_with_fermi_level_in_mid_gap_eV": null}, "ground_state": {"method": "r²SCAN", "program": "our DFT code", "energy_above_hull_meV_per_atom": 0, "magnetic_order": "none"}, "notes_on_the_results": {"notes": ["The band edges are HSE06's, by our DFT code, 4.5 eV apart. Aligned by the mean electrostatic potential, HSE06's valence-band top lies 0.79 eV below r²SCAN's, and its conduction-band bottom 0.38 eV above r²SCAN's, whose gap is 3.30 eV with the supercell's settings. Unless it is said below, a deep level stays put while those edges move, so its depth changes by that edge's shift.", "The defect's levels aren't settled, since at a charge of +1 and −3 the whole cell rearranged. Started from the same rearrangement, the perfect supercell gains nothing that matters in PBEsol, so the rearrangement is the defect's own, and reaches too far for this cell.", "The study goes on without counting those runs of the defect, so none of the numbers below is settled. That leaves no calculated state at a charge of −3, though one there may be stable. It may lie far lower, so any formation energy below may be far too high, and any charge beyond those that were calculated is a guess. As the Fermi level rises through the gap, the defect's charge goes from +2 to +1, then 0, then −1. (+2/+1) lies 0.91 eV above the valence-band top and 3.57 eV below the conduction-band bottom. (+1/0) lies 1.29 eV above the valence-band top and 3.19 eV below the conduction-band bottom. (0/−1) lies 1.48 eV above the valence-band top and 3.00 eV below the conduction-band bottom.", "At a charge of −1, one O atom nearby moves 1.2 Å, and then has 1 O at 1.50 Å. At a charge of 0, with one unpaired electron and 87% of the atoms' spin on two O, one O atom nearby moves 1.3 Å, and then has 1 O at 1.50 Å. At a charge of +1, one O atom nearby moves 1.9 Å, into the empty site, and then has 2 O at 1.40 to 1.56 Å. At a charge of +2, with one unpaired electron and 88% of the atoms' spin on three O, one O atom nearby moves 2.0 Å, into the empty site, and then has 2 O at 1.35 to 1.44 Å.", "Formation energy, not settled: 5.06 eV with the Fermi level in mid-gap (3.62 eV at the valence-band top and 2.82 eV at the conduction-band bottom), under the conditions of growth that favour the defect most, with a chemical potential, counted from the element at 0 K, of −3.58 eV for Ga, in equilibrium with O₂ gas at 1000 K and 1 bar and solid CaGa₂O₄ from the Materials Project. Under the conditions that favour it least, it costs 3.42 eV more.", "At a charge of 0 the defect can capture an electron from the conduction-band bottom, which frees 3.00 eV. Its luminescence isn't settled, since its levels aren't, so these numbers are only for information. The atoms then move, by 4.8 amu^½ Å in mass-weighted distance, and give 1.50 eV to phonons, so the emission peaks at 1.50 eV. Of that relaxation, 0.33 eV is the correction for the cell's size, mostly for the ions' polarisation beyond it. The motion and its forces are only those within the cell. By the forces that set off that motion, the phonons' mean energy is 53 meV, and so the Huang–Rhys factor is 28. That makes the band 0.66 eV wide at half its height in the cold, and 0.75 eV at 300 K. The two states' parabolas cross 0.38 eV up, which is the classical barrier to capture without light. Any error in HSE06's gap passes into these energies.", "At a charge of +3, +1, 0, −1 and −3 at least one starting structure didn't settle, or rearranged the whole cell, and is left out. It didn't settle on every site, so a lower one may have been missed. At a charge of −1 or above, the vacancy's holes can bond the anions around it in many ways. So further starting structures brought those anions together, or moved one towards the empty site. The most promising new structures, if any, were also relaxed in r²SCAN, and count where it finds them clearly lower. A still lower one isn't ruled out.", "These further numbers aren't settled. States at a charge of +1 and −3 aren't counted, since the whole cell rearranged. If they are counted, then by r²SCAN's own states, at +3, +2, +1, 0, −1 and −3, (+2/+1) lies 0.43 eV above the valence-band top, (+1/−1) lies 1.62 eV above the valence-band top and (−1/−3) lies 2.20 eV below the conduction-band bottom."], "on_the_method": {"known_error": "This sort of defect wasn't checked systematically, but donors' levels deeper than 0.1 eV were 0.4 eV from measured ones on average, and anion vacancies' 0.6 eV; formation energies were 0.5 eV off for Schottky and Frenkel pairs, nearly all in halides, and a like calculation of neutral oxygen vacancies was 0.8 eV off."}}, "run_times": {"this_property": ["Our DFT code, r²SCAN single point (24 atoms, 32 k-points): 11 s on 4 vCPUs (Intel Xeon 6975P-C).", "Our DFT code, HSE06 single point with band energies (24 atoms, 24 k-points, bands at 1 k-point): 82 s on 16 vCPUs (AMD EPYC).", "Our DFT code, r²SCAN single point with band energies (24 atoms, 60 k-points, bands at 4 k-points): 18 s on 4 vCPUs (Intel Xeon 6975P-C).", "Our DFT code, r²SCAN DFPT Γ-point phonons, permittivity and Born charges with their ground state (24 atoms, 32 k-points, further k-points of its own for the field's response): 77 s on 16 vCPUs (AMD EPYC).", "pydefect, finite-size charge corrections, 45 runs: 2 to 3 s each on 4 vCPUs, summing to 2.0 min.", "Its runs, timed or not, include those on the perfect crystal, and any on an element, but not those behind its hull of competing phases."]}}